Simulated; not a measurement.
{"subject": "Diffusion of one Bi adatom on Si(100)-(2×1), with one Cl on each dimer atom", "series": ["Adatoms on Si(100)-(2×1), with one Cl on each dimer atom, in which the adatom changes"], "substrate": "The cell has Cl₈H₁₆Si₅₆ and one adatom, in 10.87 × 10.87 Å at 90°, and is 26.4 Å high. The slab was cut from the bulk crystal, with 7 atomic layers and an H-capped back. The lowest 2 layers and their H are held. Its lattice constants are r²SCAN+rVV10's. The clean slab was relaxed in each semilocal method, also from one random shake, which found nothing lower by over 0.02 eV.", "method": {"r²SCAN+rVV10": "Plane-wave PAW in the DFT code, with a cutoff of 510 eV (the middle of a smooth one), 2 × 2 k-points shifted off Γ, Gaussian smearing of 0.01 eV extrapolated to zero, and a dipole correction. Spin is collinear, with a free moment. Each site and saddle is converged to 0.03 eV/Å on DFT's own forces, and each saddle's DFT curvature along its path is negative or nearly zero, unless a doubt says otherwise. Forces had an SCF tolerance of 1e-6 eV an atom, which is looser than the default. Each energy had the default, and the program's search for lower electronic states.", "rev-vdW-DF2": "Converged in the same way in the same cell, with a cutoff of 510 eV. Its points began at r²SCAN+rVV10's, and it had no search of its own for other sites or paths.", "PBEsol": "Converged in the same way in the same cell, with a cutoff of 510 eV. Its points began at r²SCAN+rVV10's, and it had no search of its own for other sites or paths.", "HSE06+D3(BJ)": "Single points on r²SCAN+rVV10's structures, at 510 eV, with the search for lower electronic states. D3 has its published weights, under which its coefficients can jump along a path, so the barriers are HSE06's without it. Only each route's highest saddle was repeated.", "search": "The learned potential PET-MAD-S v1.6.0 and then PET-OMat-S v1.0.0, corrected to this case's 116 r²SCAN+rVV10 points, proposed the structures. From 14 unlike places it found 9 sites and traced 9 paths between sites. Exchange with the surface's atoms isn't covered. Every energy here is DFT's, but which sites a saddle joins, and the stability of each point in other directions, rest on that corrected potential. Two uncorrected potentials also relaxed starts on and between the surface's caps. DFT tried 4 proposals of theirs, which gave no site under the lowest until then. Routes that stop at a minimum beneath the surface weren't sought.", "left_out": "The energies have no zero-point or thermal part, and no spin–orbit coupling. The cell is neutral, and the surface has no defects but those named."}, "known_errors": ["Against 87 measured barriers on flat faces, mostly of metals, r²SCAN+rVV10's median error is 26% (0.08 eV), more often too high than too low, which misses our mark of 20%. Between cases that share an adatom or a substrate and differ by over 0.1 eV, it has the right order in 169 of 186 pairs, with a mean error of 47% of the mean difference. The measurements have errors too, and those of different laboratories sometimes differ severalfold. Only 9 of them aren't on metals (Ge(001), Si(001), TiO2(110), graphene), and there the median error is 31% (0.09 eV), or 26% in PBEsol.", "Against 26 measured adsorption energies of metal atoms, nearly all on metals, r²SCAN+rVV10's median error is 26% (0.53 eV; always guessing the measured median gives 15%), and it binds too strongly in 21. That misses our mark of 10%.", "A harder search from other starts, begun on another potential, was made for 19 random cases of this sort (4 slower ones, on the less symmetric faces above all, had not ended, and may do worse). It changed 1 of 18 barriers by over 0.03 eV (+0.12 eV), and 3 more had a value in only one of the searches. Rearranged structures are only met by chance, and it met one over 0.1 eV below the usual search's lowest in 4 of those cases. In one its lowest site was 0.1 eV (3%) lower.", "Thicker or wider slabs of this sort weren't tried with an adatom."], "meanings": "An adsorption energy is from the clean slab and the free atom, and is negative where the atom binds. A barrier for hopping is the highest saddle on the lowest route that was found from the adatom's lowest site to a copy of it, less that site's energy. A structure counts as rearranged, and not as a site, if an atom of the slab has left its place, or if the adatom lies over 2 Å below where it would touch the slab from above (by covalent radii). The capping Cl isn't counted in that height, so a site may lie between the caps or under them. At a site no such Cl has come off the slab.", "doubts": ["Some of these results are doubtful; see the notes after them."], "energies_eV": {"barrier for hopping, in the easiest direction": {"r²SCAN+rVV10": 0.035, "rev-vdW-DF2": 0.032, "PBEsol": 0.025, "HSE06": 0.002}, "barrier for hopping, in any other direction": {"r²SCAN+rVV10": 0.05, "rev-vdW-DF2": 0.05, "PBEsol": 0.045, "HSE06": 0.003}, "adsorption energy": {"r²SCAN+rVV10": -0.179, "rev-vdW-DF2": -0.197, "PBEsol": -0.099, "HSE06+D3(BJ)": -0.253}, "adsorption energy in the rearranged structure": {"r²SCAN+rVV10": -1.151}}, "agreement_between_methods": ["The barrier for hopping spans 0.033 eV among these 4 methods, or 140% of their mean size.", "The adsorption energy spans 0.154 eV among these 4 methods, or 85% of their mean size.", "In HSE06 the saddle that is given here for another direction is the lower one, so there it gives the easiest direction's barrier.", "They agree on the sign of each energy that more than one of them gives."], "rates_per_second": {"about": "At 25, 100, 250 and 400 °C, for crossing one copy of that saddle from the site that its barrier counts from, by transition-state theory with no tunnelling or recrossing. Every method takes r²SCAN+rVV10's prefactors, which treat the adatom alone, on a held slab, as a quantum harmonic oscillator. The prefactors haven't been checked against measurements, and an error of 0.1 eV in a barrier changes a rate 49-fold at 25 °C and 5.6-fold at 400 °C.", "hopping, in the easiest direction": {"prefactor": "3.6e11, 3.6e11, 3.6e11, 3.6e11 (from vibrations of 0.4, 0.4 and 0.6 THz at the site, and 0.4 and 0.6 THz across the saddle)", "note": "The barrier is under 3 kT from 25 °C in r²SCAN+rVV10, rev-vdW-DF2, PBEsol and HSE06. The motion is then no longer by separate hops, and the rate is only a scale.", "r²SCAN+rVV10": "9.2e10, 1.2e11, 1.7e11, 2.0e11", "rev-vdW-DF2": "1.0e11, 1.3e11, 1.8e11, 2.1e11", "PBEsol": "1.4e11, 1.7e11, 2.1e11, 2.3e11", "HSE06": "3.3e11, 3.4e11, 3.4e11, 3.5e11", "fastest_over_slowest": "3.6, 2.8, 2.1, 1.8"}, "hopping, in any other direction": {"prefactor": "3.6e11, 3.6e11, 3.6e11, 3.6e11 (assumed to be that for hopping in the easiest direction, so these rates may be tenfold off or more)", "note": "The barrier is under 3 kT from 25 °C in r²SCAN+rVV10, rev-vdW-DF2, PBEsol and HSE06. The motion is then no longer by separate hops, and the rate is only a scale.", "r²SCAN+rVV10": "5.1e10, 7.6e10, 1.2e11, 1.5e11", "rev-vdW-DF2": "5.1e10, 7.6e10, 1.2e11, 1.5e11", "PBEsol": "6.2e10, 8.9e10, 1.3e11, 1.7e11", "HSE06": "3.2e11, 3.3e11, 3.4e11, 3.4e11", "fastest_over_slowest": "6.2, 4.3, 2.8, 2.2"}}, "routes_in_r²SCAN+rVV10": {"barrier for hopping, in the easiest direction": "The route runs along the dimer rows. On the corrected potential the route has 1 move, of 3.8 Å, and advances by (2.7, 2.7) Å.", "barrier for hopping, in any other direction": "The route runs across the dimer rows. On the corrected potential the route has 2 moves, of 3.8 and 3.9 Å, and advances by (-5.4, 5.4) Å."}, "sites_and_saddles_in_r²SCAN+rVV10": {"lowest site": {"nearest_neighbours_A": "4 Cl at 3.93", "height_over_the_clean_slab's_outermost_atom_A": 2.84, "most_displaced_atom_of_the_slab": "Cl, by 0.00 Å", "adatom's_Bader_charge_e": 0.07, "adatom's_Hirshfeld_moment_muB": 2.81, "cell's_moment_muB": 3.0, "highest_filled_and_lowest_empty_level_at_the_sampled_k_points_from_the_vacuum_eV": {"r²SCAN+rVV10": [-5.47, -4.71], "HSE06+D3(BJ)": [-5.72, -4.62]}, "atoms_around_the_adatom_A": "Bi 0.00 0.00 0.00; Cl -2.72 0.01 -2.84; Cl 0.01 -2.72 -2.84; Cl -0.01 2.72 -2.84; Cl 2.72 -0.01 -2.84; Si -3.22 0.51 -4.77; Si 0.51 -3.22 -4.77; Si -0.50 3.22 -4.77; Si 3.22 -0.50 -4.77"}, "saddle of the hop in the easiest direction": {"energy_over_the_lowest_site_eV": 0.035, "nearest_neighbours_A": "1 Cl at 3.73, 1 Cl at 3.74", "height_over_the_clean_slab's_outermost_atom_A": 3.14, "most_displaced_atom_of_the_slab": "Cl, by 0.03 Å", "adatom's_Bader_charge_e": 0.06, "adatom's_Hirshfeld_moment_muB": 2.85, "cell's_moment_muB": 3.0, "highest_filled_and_lowest_empty_level_at_the_sampled_k_points_from_the_vacuum_eV": {"r²SCAN+rVV10": [-5.49, -4.67], "HSE06+D3(BJ)": [-5.74, -4.59]}, "adatom's_rough_share_of_the_motion_along_the_path": 0.95, "atoms_around_the_adatom_A": "Bi 0.00 0.00 0.00; Cl -1.78 0.94 -3.14; Cl 0.96 -1.80 -3.14; Cl 0.94 3.64 -3.13; Cl 3.66 0.92 -3.13; Cl -4.47 -1.77 -3.13; Si -2.27 1.43 -5.08; Cl -1.75 -4.50 -3.13; Si 1.46 -2.30 -5.08"}, "saddle of the hop in another direction": {"energy_over_the_lowest_site_eV": 0.05, "nearest_neighbours_A": "1 Cl at 3.78, 1 Cl at 3.94", "height_over_the_clean_slab's_outermost_atom_A": 3.31, "most_displaced_atom_of_the_slab": "Cl, by 0.02 Å", "adatom's_Bader_charge_e": 0.04, "adatom's_Hirshfeld_moment_muB": 2.88, "cell's_moment_muB": 3.0, "highest_filled_and_lowest_empty_level_at_the_sampled_k_points_from_the_vacuum_eV": {"r²SCAN+rVV10": [-5.42, -4.73], "HSE06+D3(BJ)": [-5.68, -4.64]}, "adatom's_rough_share_of_the_motion_along_the_path": 0.98, "atoms_around_the_adatom_A": "Bi 0.00 0.00 0.00; Cl -1.51 -0.98 -3.33; Cl 1.22 1.74 -3.32; Cl 1.20 -3.67 -3.31; Cl 3.92 -0.96 -3.31; Si -1.00 -1.48 -5.26"}, "other site 1": {"energy_over_the_lowest_site_eV": 0.021, "nearest_neighbours_A": "2 Cl at 4.11, 1 Cl at 4.12, 1 Cl at 4.13", "height_over_the_clean_slab's_outermost_atom_A": 3.1, "most_displaced_atom_of_the_slab": "Cl, by 0.01 Å", "adatom's_Bader_charge_e": 0.04, "adatom's_Hirshfeld_moment_muB": 2.86, "cell's_moment_muB": 3.0, "highest_filled_and_lowest_empty_level_at_the_sampled_k_points_from_the_vacuum_eV": {"r²SCAN+rVV10": [-5.41, -4.77]}, "atoms_around_the_adatom_A": "Bi 0.00 0.00 0.00; Cl -0.02 -2.69 -3.10; Cl 2.70 0.03 -3.10; Cl -2.72 0.01 -3.10; Cl 0.00 2.72 -3.10; Si -0.52 -2.20 -5.04; Si 2.20 0.52 -5.04; Si -2.23 -0.49 -5.04; Si 0.49 2.23 -5.04"}, "other site 2": {"energy_over_the_lowest_site_eV": 0.041, "nearest_neighbours_A": "1 Cl at 3.79, 1 Cl at 3.80", "height_over_the_clean_slab's_outermost_atom_A": 3.26, "most_displaced_atom_of_the_slab": "Cl, by 0.02 Å", "adatom's_Bader_charge_e": 0.06, "adatom's_Hirshfeld_moment_muB": 2.86, "cell's_moment_muB": 3.0, "highest_filled_and_lowest_empty_level_at_the_sampled_k_points_from_the_vacuum_eV": {"r²SCAN+rVV10": [-5.51, -4.67]}, "atoms_around_the_adatom_A": "Bi 0.00 0.00 0.00; Cl 1.30 -1.43 -3.26; Cl -1.45 1.32 -3.26; Cl 3.99 1.29 -3.25; Cl 1.27 4.01 -3.25; Cl -1.42 -4.12 -3.26; Cl -4.14 -1.40 -3.25"}, "rearranged structure": {"energy_over_the_lowest_site_eV": -0.972, "nearest_neighbours_A": "1 Cl at 2.46, 1 Si at 2.70", "height_over_the_clean_slab's_outermost_atom_A": 0.72, "most_displaced_atom_of_the_slab": "Cl, by 2.55 Å, with its neighbours 1 Bi at 2.46 Å", "adatom's_Bader_charge_e": 0.72, "adatom's_Hirshfeld_moment_muB": 0.77, "cell's_moment_muB": 1.0, "highest_filled_and_lowest_empty_level_at_the_sampled_k_points_from_the_vacuum_eV": {"r²SCAN+rVV10": [-5.68, -4.64]}, "atoms_around_the_adatom_A": "Bi 0.00 0.00 0.00; Cl 0.33 2.22 1.01; Si -0.24 0.83 -2.55; Cl -2.38 -2.43 -0.77; Cl 2.97 -2.37 -0.75; Si -1.13 -0.92 -3.87; Si -1.95 2.55 -2.66; Cl -2.62 3.15 -0.81"}}, "clean_surface": {"band_edges_on_a_Γ_centred_2x2_mesh_from_the_vacuum_eV": {"r²SCAN+rVV10": [-6.15, -4.9], "HSE06+D3(BJ)": [-6.49, -4.8]}, "the_same_at_the_k_points_of_the_adatom's_runs,_which_can_miss_the_edges": {"r²SCAN+rVV10": [-6.22, -4.71], "HSE06+D3(BJ)": [-6.55, -4.6]}}, "free_atom": {"moment_muB": {"r²SCAN+rVV10": 3.0, "rev-vdW-DF2": 3.0, "PBEsol": 3.0, "HSE06+D3(BJ)": 3.0}}, "notes_on_the_results": {"doubts": ["The search met a structure in which the atom has gone beneath the surface, or displaced or reacted with its atoms, and which is 0.97 eV lower in r²SCAN+rVV10. So any barriers are those of a metastable adatom, and the barrier to that structure, which wasn't calculated, may be lower."]}, "run_times": ["r²SCAN+rVV10 relaxation of a clean slab (80 atoms): 61 s on 16 vCPUs (AMD EPYC).", "search for sites and paths on the learned potential PET-MAD-S v1.6.0 (81 atoms): 126 s on 8 vCPUs (Intel Xeon).", "r²SCAN+rVV10 single points that steer the search in the DFT code, 26 runs (81 atoms): 65 to 471 s each on 16 vCPUs (AMD EPYC, AMD EPYC 9755, Intel Xeon, Intel Xeon 6975P-C, Intel Xeon Platinum 8488C).", "search for sites and paths on the learned potential PET-OMat-S v1.0.0, corrected to the DFT points so far, 7 runs (81 atoms): 213 to 623 s each on 8 vCPUs (AMD EPYC, Intel Xeon).", "r²SCAN+rVV10 points that settle a minimum, and its search for lower states, in the DFT code, 8 runs (81 atoms): 227 to 2,007 s each on 16 vCPUs (AMD EPYC, Intel Xeon).", "r²SCAN+rVV10 points that settle a saddle, and its search for lower states, in the DFT code, 8 runs (81 atoms): 573 to 2,738 s each on 16 vCPUs (AMD EPYC, Intel Xeon).", "search for sites between the caps, on the learned potential PET-MAD-S v1.6.0 (81 atoms): 98 s on 16 vCPUs (AMD EPYC).", "search for sites between the caps, on the learned potential PET-OMat-S v1.0.0 (81 atoms): 47 s on 16 vCPUs (Intel Xeon).", "r²SCAN+rVV10 single point of a clean slab, with the search for lower states, in the DFT code (80 atoms): 48 s on 16 vCPUs (AMD EPYC).", "r²SCAN+rVV10 states of a free atom in the DFT code (1 atoms): 66 s on 8 vCPUs (AMD EPYC).", "r²SCAN+rVV10 single point of a clean slab, for its band edges, in the DFT code (80 atoms): 9 s on one H200.", "r²SCAN+rVV10 single points for the adatom's vibrations in the DFT code, 3 runs (81 atoms): 203 to 578 s each on 16 vCPUs (AMD EPYC, Intel Xeon).", "rev-vdW-DF2 relaxation of a clean slab, 2 runs (80 atoms): 29 to 65 s each on 16 vCPUs (AMD EPYC).", "rev-vdW-DF2 single point of a clean slab, with the search for lower states, in the DFT code (80 atoms): 61 s on 16 vCPUs (AMD EPYC).", "rev-vdW-DF2 states of a free atom in the DFT code (1 atoms): 38 s on 8 vCPUs (AMD EPYC).", "rev-vdW-DF2 points that settle a saddle, and its search for lower states, in the DFT code, 2 runs (81 atoms): 533 to 543 s each on 16 vCPUs (Intel Xeon).", "rev-vdW-DF2 points that settle a minimum, and its search for lower states, in the DFT code, 3 runs (81 atoms): 214 to 858 s each on 16 vCPUs (AMD EPYC, Intel Xeon).", "PBEsol relaxation of a clean slab, 2 runs (80 atoms): 17 to 48 s each on 16 vCPUs (AMD EPYC).", "PBEsol single point of a clean slab, with the search for lower states, in the DFT code (80 atoms): 51 s on 16 vCPUs (AMD EPYC).", "PBEsol states of a free atom in the DFT code (1 atoms): 16 s on 8 vCPUs (AMD EPYC).", "PBEsol points that settle a saddle, and its search for lower states, in the DFT code, 2 runs (81 atoms): 587 to 821 s each on 16 vCPUs (Intel Xeon).", "PBEsol points that settle a minimum, and its search for lower states, in the DFT code, 3 runs (81 atoms): 165 to 456 s each on 16 vCPUs (AMD EPYC, Intel Xeon).", "HSE06+D3(BJ) single point of a clean slab, with the search for lower states, in the DFT code (80 atoms): 27 s on one H200.", "HSE06+D3(BJ) states of a free atom in the DFT code (1 atoms): 33 s on 8 vCPUs (AMD EPYC).", "HSE06+D3(BJ) single point of a clean slab, for its band edges, in the DFT code (80 atoms): 8 s on one H200.", "HSE06+D3(BJ) single points, with the search for lower states, in the DFT code (81 atoms): 143 s on one H100."]}